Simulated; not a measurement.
{"formula": "Sr3SiO5", "space_group": "I4/mcm", "property": "Seebeck coefficient against doping and temperature", "of": {"carriers": "holes"}, "method": {"name": "Boltzmann equation at a constant relaxation time, on r²SCAN's bands with spin–orbit coupling", "program": "The DFT code and BoltzTraP2 26.3.1", "known_error": "In our only tests with gaps over 1 eV in r²SCAN, on three oxides and TiCoSb, whose gaps reach 2.2 eV, it fell short of all 14 measured coefficients, typically by a third."}, "notes": ["BoltzTraP2 interpolated the bands from 360 k-points that symmetry leaves distinct, and misses further points near the edges by about 2 meV.", "Each mass is that of one parabolic band with as many holes and the same conductivity or Seebeck coefficient.", "The values without an axis are for grains of all orientations side by side.", "While one sign of carrier conducts, the coefficient depends on how the relaxation time changes with energy, and not on its length. The second set of values has scattering in proportion to the density of states, which in doped crystals missed measurements by more, nearly always falling short, and sometimes had the wrong sign.", "Doping only moves the Fermi level in the static crystal's bands, which is crude at 10²¹ per cm³. Phonon drag and polarons are left out, and whether the crystal can be so doped or so heated isn't calculated.", "The remaining notes are on the crystal's structure and ground state.", "The gap in r²SCAN is typically 20 to 30% too narrow, by our tests."], "caution": "Some of these results are doubtful; see the notes after them.", "values": {"net_doping_per_cm3": [1e+18, 1e+19, 1e+20, 1e+21], "seebeck_coefficient_microvolt_per_K": {"300 K": [778, 579, 382, 187], "600 K": [830, 631, 433, 233], "900 K": [854, 656, 457, 258]}, "seebeck_coefficient_with_scattering_by_density_of_states_microvolt_per_K": {"300 K": [741, 543, 350, 182], "600 K": [830, 632, 434, 238], "900 K": [857, 659, 460, 261]}, "seebeck_coefficient_by_axis_microvolt_per_K": {"a": {"300 K": [780, 581, 383, 188], "600 K": [827, 629, 430, 230], "900 K": [847, 649, 450, 250]}, "c": {"300 K": [730, 532, 335, 151], "600 K": [893, 695, 498, 316], "900 K": [960, 762, 564, 368]}}, "conductivity_over_relaxation_time_1e18_per_ohm_m_s": {"300 K": [0.015, 0.15, 1.5, 15], "600 K": [0.014, 0.14, 1.4, 13], "900 K": [0.012, 0.12, 1.2, 12]}, "conductivity_over_relaxation_time_by_axis_1e18_per_ohm_m_s": {"a": {"300 K": [0.022, 0.22, 2.2, 21], "600 K": [0.02, 0.2, 2.0, 19], "900 K": [0.017, 0.17, 1.7, 17]}, "c": {"300 K": [0.0018, 0.018, 0.17, 1.4], "600 K": [0.0016, 0.016, 0.16, 1.6], "900 K": [0.0022, 0.022, 0.23, 2.4]}}, "fermi_level_below_the_valence_band_top_eV": {"300 K": [-0.17, -0.11, -0.05, 0.02], "600 K": [-0.39, -0.27, -0.15, -0.02], "900 K": [-0.62, -0.44, -0.26, -0.08]}, "conductivity_mass_in_electron_masses": {"300 K": [1.9, 1.9, 1.9, 1.9], "600 K": [2.1, 2.1, 2.1, 2.1], "900 K": [2.3, 2.3, 2.3, 2.3]}, "seebeck_mass_in_electron_masses": {"300 K": [9.0, 9.0, 9.0, 8.5], "600 K": [6.8, 6.7, 6.7, 6.4], "900 K": [5.4, 5.4, 5.4, 5.2]}, "highest_power_factor_over_relaxation_time_1e10_W_per_m_K2_s": {"300 K": 51, "600 K": 72, "900 K": 81}, "doping_at_that_power_factor_per_cm3": {"300 K": 1e+21, "600 K": 1e+21, "900 K": 1e+21}, "seebeck_coefficient_at_that_power_factor_microvolt_per_K": {"300 K": 187, "600 K": 233, "900 K": 258}, "gap_of_these_bands_eV": 4.65}, "structure": {"cell": {"a": 6.868, "c": 10.816}, "sites": [["Sr", "4a", 0, 0, 0.25], ["Sr", "8h", 0.1817, 0.6817, 0], ["Si", "4b", 0, 0.5, 0.25], ["O", "4c", 0, 0, 0], ["O", "16l", 0.1331, 0.6331, 0.3421]], "relaxed_in": "r²SCAN", "starting_structure": "a calculated one from the Materials Project"}, "ground_state": {"method": "r²SCAN", "program": "dft", "energy_above_hull_meV_per_atom": 11, "magnetic_order": "none"}, "notes_on_the_results": {"notes": ["The bands have a gap of 4.65 eV, against a gap of 4.65 eV without spin–orbit coupling.", "Within 0.3 eV of their top, the valence bands have maxima at the zone-boundary point k = (0.5, 0.5, 0) (2 valleys), at Γ (one valley, shared by 2 bands, 0.01 eV lower), at the zone-boundary point k = (0, 0, 1) (one valley, 0.10 eV lower), at Γ (one valley, 0.20 eV lower) and further off at other points. Here k is in the reciprocal axes of the conventional cell. Valleys with a barrier of under 15 meV between them count as one.", "The highest power factor is sought among the dopings of 10¹⁷ to 10²¹ per cm³ that give the coefficient the carriers' own sign, and leave the Fermi level within 0.5 eV of the gap. At 300, 600 and 900 K it is still rising at one of those limits.", "The remaining notes are on the crystal's structure and ground state.", "Another structure of this formula, a measured one (COD 4001112) in space group P4/ncc, lies 5 meV per atom below the crystal."]}, "run_times": {"this_property": ["r²SCAN+SOC single point with band energies, 3 runs (18 atoms, 75 k-points): from 16 s (bands at 22 k-points) to 87 s (bands at 246 k-points) on 16 vCPUs (AMD EPYC), summing to 2.5 min.", "BoltzTraP2, band interpolation and Boltzmann transport (18 atoms, 13 bands, 360 irreducible k-points): 7 s on 4 vCPUs (AMD EPYC).", "BoltzTraP2, band interpolation and search for valleys (18 atoms, 13 bands, 360 irreducible k-points): 3 s on 4 vCPUs (AMD EPYC).", "Together these used 40 vCPU-minutes."]}}